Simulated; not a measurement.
{"formula": "ScZn2Al", "space_group": "P4/mmm", "property": "Bader charges", "method": {"name": "r²SCAN, with Bader's analysis of the density", "program": "our DFT code", "known_error": "In our tests on over 100 crystals, our DFT code's and VASP's mean charges of an element differed by 0.01 e in the median, and by about 0.3 e at most, in perchlorates, where our DFT code's match a calculation with all the electrons."}, "notes": ["A Bader charge is not an oxidation state: in a salt it's usually smaller, and in an alloy it also counts how the atoms share the space.", "Our own script averages the atoms' charges, and gives any maximum of the density on a bond between two like atoms of a non-metal or metalloid to those atoms.", "Electrons between the atoms, as in an electride, count as an atom's unless the density has a maximum there."], "structure": {"cell": {"a": 4.07, "c": 3.997}, "sites": [["Sc", "1a", 0, 0, 0], ["Zn", "2e", 0, 0.5, 0.5], ["Al", "1c", 0.5, 0.5, 0]], "relaxed_in": "r²SCAN", "starting_structure": "a calculated one from the Alexandria database"}, "values": {"mean_charges_e": {"Sc": 1.4, "Zn": -0.69, "Al": -0.03}, "mean_basin_volumes_Å3": {"Sc": 11.3, "Zn": 18.8, "Al": 17.4}}, "ground_state": {"method": "r²SCAN", "program": "our DFT code", "energy_above_hull_meV_per_atom": 52, "magnetic_order": "none"}, "run_times": {"this_property": ["Our DFT code, r²SCAN single point with Bader charges (4 atoms, 3,168 k-points): 21 s on 4 vCPUs (Intel Xeon)."]}}